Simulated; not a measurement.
{"formula": "C4H18Cl2CuN10O2", "space_group": "P-1", "property": "Bader charges", "method": {"name": "r²SCAN+rVV10, with Bader's analysis of the density", "program": "our DFT code", "known_error": "In our tests on over 100 crystals, our DFT code's and VASP's mean charges of an element differed by 0.01 e in the median, and by about 0.3 e at most, in perchlorates, where our DFT code's match a calculation with all the electrons."}, "notes": ["Sites are numbered by element in the order of the structure's list, and are given only where an element's atoms differ by 0.05 e or more.", "A Bader charge is not an oxidation state: in a salt it's usually smaller, and in an alloy it also counts how the atoms share the space.", "Our own script averages the atoms' charges, and gives any maximum of the density on a bond between two like atoms of a non-metal or metalloid to those atoms.", "The remaining notes are on the crystal's structure and ground state.", "Without a U, the gap in r²SCAN+rVV10 of a compound with moments on an open d shell can be several times too narrow.", "r²SCAN+rVV10 can choose the wrong magnetic order, or give one to a crystal that really has none."], "caution": "The crystal's structure or ground state is in some doubt; see the notes after the results.", "values": {"mean_charges_e": {"Cu": 1.11, "C": 1.77, "O": -1.22, "N": -1.31, "H": 0.49, "Cl": -0.77}, "charges_of_unlike_sites_e": {"N1": -1.37, "N2": -1.3, "N3": -1.27, "N4": -1.29, "N5": -1.31, "N6": -1.29, "N7": -1.3, "N8": -1.36, "N9": -1.32, "N10": -1.27, "H1": 0.47, "H2": 0.47, "H3": 0.51, "H4": 0.42, "H5": 0.49, "H6": 0.43, "H7": 0.46, "H8": 0.44, "H9": 0.41, "H10": 0.59, "H11": 0.6, "H12": 0.6, "H13": 0.5, "H14": 0.6, "H15": 0.46, "H16": 0.49, "H17": 0.47, "H18": 0.46}, "mean_basin_volumes_Å3": {"Cu": 11.6, "C": 4.4, "O": 19.3, "N": 14.6, "H": 3.0, "Cl": 33.5}}, "structure": {"cell": {"a": 6.454, "b": 9.39, "c": 12.528, "alpha": 101.97, "beta": 106.5, "gamma": 105.25}, "sites": [["Cu", "2i", 0.2033, 0.431, 0.4394], ["C", "2i", 0.0437, 0.4702, 0.2073], ["C", "2i", 0.0109, 0.2034, 0.2053], ["C", "2i", 0.3938, 0.6562, 0.6741], ["C", "2i", 0.3099, 0.3835, 0.6703], ["O", "2i", 0.2072, -0.0199, 0.6086], ["O", "2i", 0.3165, 0.8652, 0.0754], ["N", "2i", 0.0323, 0.6864, 0.8455], ["N", "2i", 0.051, 0.9371, 0.871], ["N", "2i", 0.0032, 0.4473, 0.8673], ["N", "2i", 0.1561, 0.5333, 0.3191], ["N", "2i", 0.1052, 0.2353, 0.3182], ["N", "2i", 0.3218, 0.6286, 0.5611], ["N", "2i", 0.217, 0.3247, 0.557], ["N", "2i", 0.397, 0.5409, 0.7245], ["N", "2i", 0.3329, 0.2984, 0.7436], ["N", "2i", 0.4664, 0.7998, 0.751], ["H", "2i", -0.0246, 0.3339, 0.8303], ["H", "2i", 0.0399, 1.0278, 0.8412], ["H", "2i", 0.1104, 0.7262, 0.9348], ["H", "2i", 0.1989, 0.6507, 0.3418], ["H", "2i", 0.1477, 0.9594, 0.9558], ["H", "2i", 0.1379, 0.1428, 0.3406], ["H", "2i", 0.1369, 0.499, 0.9443], ["H", "2i", 0.1441, 0.2072, 0.5312], ["H", "2i", 0.3249, 0.7265, 0.5381], ["H", "2i", 0.2016, -0.0919, 0.6539], ["H", "2i", 0.3087, 0.8628, 0.1517], ["H", "2i", 0.4431, 0.8302, 0.0678], ["H", "2i", 0.265, 0.181, 0.7077], ["H", "2i", 0.3632, 0.009, 0.6076], ["H", "2i", 0.5471, 0.8894, 0.7266], ["H", "2i", 0.4747, 0.5774, 0.814], ["H", "2i", 0.3708, 0.3436, 0.8305], ["H", "2i", 0.4626, 0.1895, 0.1628], ["Cl", "2i", 0.2523, 0.9125, 0.3225], ["Cl", "2i", 0.3617, 0.2957, 1.0059]], "relaxed_in": "r²SCAN+rVV10", "starting_structure": "a measured one from the Crystallography Open Database"}, "ground_state": {"method": "r²SCAN+rVV10", "program": "our DFT code", "energy_above_hull_meV_per_atom": 53, "magnetic_order": "antiferromagnetic", "kind_of_order_is_decided_in_this_method": false}, "notes_on_the_results": {"notes": ["The remaining notes are on the crystal's structure and ground state.", "The crystal's relaxation moved far from the starting structure.", "Its volume ends 7% smaller than in the measured structure from which it began. The calculation leaves out thermal and zero-point expansion.", "The magnetic order is undecided, since the lowest states are too close to rank with confidence."]}, "run_times": {"this_property": ["Our DFT code, r²SCAN+rVV10 single point with Bader charges (74 atoms, 72 k-points, spin-polarised): 5.9 min on 16 vCPUs (Intel Xeon)."]}}